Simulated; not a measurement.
{"series": "A molecule breaks one of a surface atom's bonds (the etchant: X₂; the proton's relay: none; the surface: Si(100)-(2×1), with one X on each dimer atom; the site: 1; the bond: to *Si (a back bond); the atom's end groups: X₂; the atom's bonds to the solid: 2; the earlier steps: 1 × X₂; the atom's replaced neighbours: 1 Ge)", "what_changes": "the halogen X", "about": "These values are gathered from the members' own records, and the series may have further members that aren't given here. A pair of members is compared in the methods that have both. The methods disagree on it if two put it in opposite orders, each by more than any stated margin, and it's otherwise too close to tell if one is within that margin. Signs are counted likewise. A percentage is null where the mean size is within the margin. Agreement between methods doesn't show that they're right.", "quantities": [{"quantity": "the reaction energy, in eV", "methods_and_checks": ["Plane-wave PAW DFT on slabs in VASP 6.6.1, with no zero-point terms. A learned potential proposed the structures, r²SCAN+rVV10 converged them, and any other method is a single point on those. Where 17 saddles from the same search were set against experiments, mostly for small molecules on silicon and metals, r²SCAN+rVV10's energy from the gas was off by 0.38 eV on average (70% of their mean size), and too low in 16. Against seven measured activation energies of eliminations from silanes, halodisilanes and germanes in the gas, r²SCAN+rVV10 with zero-point terms was off by 0.18 eV on average (8%), and missed our mark on the changes between like reactions (0.28 eV off, or about 100% of their mean size). On those molecules ωB97M-V (7%) and CCSD(T) (5%) met our marks. The highest step of one atom's removal didn't predict the measured activation energies of eight whole etches of Si and SiO₂, and missed our mark. Three of those, all by halogens or their atoms, had a stage for which no path to a stable product was found, and the other five were off by 0.8 eV on average (about 80%). These checks, and any counts of repeated searches, are from calculations in our DFT code, another code. The quickest 26 of 28 steps that were searched afresh in both codes had the same sort of outcome, though in one a search found only a part of the path. Their r²SCAN+rVV10 barriers and other energies differed by a mean 0.018 eV (under 2%), and by at most 0.05 eV but for two reaction energies (0.13 and 0.28 eV), whose searches probably found different products. The other 2 weren't compared. RPBE has no dispersion term, so can put a state that dispersion binds, as it does a large adsorbed molecule, far too high. The methods' agreement is therefore also counted without it."], "members": [{"member": "F", "note": "Its own record lists a doubt. A search for the etchant's first reaction there has a record of its own. It's to the lowest product found. The first search's product gives -7.51 eV in r²SCAN+rVV10.", "r²SCAN+rVV10": -7.86, "HSE06-D3(BJ)": -7.53, "rev-vdW-DF2": -7.38, "RPBE": -6.74}, {"member": "Cl", "note": "Its own record lists a doubt. A search for the etchant's first reaction there has a record of its own. Its layer is crowded, and the value includes that strain or its relief. It's to the lowest product found. The first search's product gives -2.43 eV in r²SCAN+rVV10.", "r²SCAN+rVV10": -2.79, "HSE06-D3(BJ)": -2.65, "rev-vdW-DF2": -2.55, "RPBE": -1.49}], "agreement": {"margin": 0.03, "all methods but RPBE": {"on_each_member's_sign": {"agree": 2, "disagree": 0}, "on_each_pair's_order": {"agree": 1, "disagree": 0}}, "all methods": {"on_each_member's_sign": {"agree": 2, "disagree": 0}, "on_each_pair's_order": {"agree": 1, "disagree": 0}}, "HSE06-D3(BJ) against r²SCAN+rVV10": {"on_each_member's_sign": {"agree": 2, "disagree": 0}, "on_each_pair's_order": {"agree": 1, "disagree": 0}, "mean_difference": 0.235, "mean_absolute_difference_as_percent_of_the_mean_size": 4.4, "mean_absolute_difference_in_changes_between_members_as_percent_of_their_mean_size": 3.7}, "rev-vdW-DF2 against r²SCAN+rVV10": {"on_each_member's_sign": {"agree": 2, "disagree": 0}, "on_each_pair's_order": {"agree": 1, "disagree": 0}, "mean_difference": 0.36, "mean_absolute_difference_as_percent_of_the_mean_size": 6.8, "mean_absolute_difference_in_changes_between_members_as_percent_of_their_mean_size": 4.7}, "RPBE against r²SCAN+rVV10": {"on_each_member's_sign": {"agree": 2, "disagree": 0}, "on_each_pair's_order": {"agree": 1, "disagree": 0}, "mean_difference": 1.21, "mean_absolute_difference_as_percent_of_the_mean_size": 22.7, "mean_absolute_difference_in_changes_between_members_as_percent_of_their_mean_size": 3.6}}}]}